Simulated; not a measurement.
{"property": "migration barrier of a dopant or an impurity", "host": "SiGe", "host_structure": "ordered zinc-blende", "guest": "H", "defect": "interstitial H", "charge": -1, "unpaired_electrons": 0, "choice_of_charge": "A rough first look in r²SCAN tried the charges +1 and −1. This one was taken as the lowest of those over part of the gap. It needn't be the stable one at a given Fermi level.", "definition": "The highest point of the lowest path that was found on which the guest can travel without end in at least one direction, counted from the defect's lowest form (a form is a relaxed local minimum), at a fixed charge and spin. As for diffusion in equilibrium, the path needn't pass through that form, though a guest that starts there has to get out of it first. The guest may take a host atom's site while that atom stays beside it (within 3.3 Å for the lowest form, unless the path has a lower one, and about 4.7 Å on the way, or 0.3 Å more in the larger cell). It leaves out the energy to form the defect, and any trapping at others.", "method": "Plane-wave PAW DFT in our DFT code, on the host's r²SCAN lattice, with the supercell fixed and all atoms free. Forms were relaxed from many starts and joined by climbing-image elastic bands, in r²SCAN at 420 eV, in 64 sites with 2×2×2 k-points. The search then went on from its low forms and hops in 216 sites with one mean-value k-point. In all it took 70 relaxations and 48 bands in r²SCAN. r²SCAN's barrier is from single points on the deciding structures, at 520 eV with 2×2×2 k-points. HSE06's adds to each of those the change from r²SCAN to HSE06 in the 64-site cell, where both relaxed the forms and the bands. HSE06 had no search of its own. The barrier has no spin polarisation. Single points at 420 eV, with the searches' k-points, then tested the lowest form and the highest saddle against r²SCAN's triplet and, if that lay under 2.5 eV above, against a start with opposite spins. Warnings about magnetism can come from those. A charged cell has a uniform background, and no correction, which would nearly cancel in a barrier. There is no zero-point, thermal, spin–orbit or added dispersion term.", "known_errors": "Against measured barriers of interstitials, r²SCAN missed 13 in covalent semiconductors, mostly silicon, by 0.11 eV on average (at worst 0.75 too low); 5 of H, Li and He in TiO₂, SnO₂ and In₂O₃ by 0.42 eV on average (at worst 1.15 too low); and 10 loosely measured ones, most in nitrides, by 0.43 eV on average (at worst 1.15 too low). HSE06 did about as well. None was of a halogen or in HfO₂, ZrO₂ or Al₂O₃, and a measured barrier can include trapping or be along a harder direction. The search can miss a lower form or path. A second one, with other random starts and twice the effort, moved 3 of 97 barriers by over 0.1 eV. VASP, on the same structures, came within 0.02 eV of 18 r²SCAN barriers of closed-shell defects in hosts with a gap, on average, and 0.11 at worst.", "migration_barrier_eV": {"r2SCAN": 0.88, "HSE06": 0.89}, "r2SCAN_barrier_is_for_travel": "in all three dimensions", "directions": {"about": "These are r²SCAN's as relaxed, and those by extent count from form A. Directions and planes are in the conventional cell, and stand for their equivalents, which together may span more dimensions than one path does. All but the lowest had a lighter search, and so are upper bounds.", "r2SCAN_barriers_by_extent_of_travel_eV": {"in all three dimensions": 0.8}}, "path": {"about": "Structures and energies here are r²SCAN's as relaxed, before the final single points, and energies count from form A. A letter stands for all of a form's copies by symmetry, and a hop may be taken either way. Up to five of the lowest forms are listed, with those on the path. Other atoms than those named may lie well off their sites.", "forms": {"A": {"r2SCAN_energy_eV": 0.0, "is": "H between the sites. Nearest to the guest are 1 Si at 1.61 Å."}, "B": {"r2SCAN_energy_eV": 0.66, "is": "H between the sites. Nearest to the guest are 1 Ge at 1.76 Å."}, "C": {"r2SCAN_energy_eV": 0.93, "is": "H between the sites. Nearest to the guest are 1 Si at 1.60 Å and 1 Ge at 1.73 Å."}}, "hops": [{"hop": 1, "between": ["A", "B"], "largest_moves": "H by 2.2 Å", "r2SCAN_energies_along_it_eV": [0.03, 0.12, 0.38, 0.68, 0.8, 0.69, 0.68], "is_the_highest": true}], "a_sequence_of_hops_that_repeats": [1, 1], "at_the_highest_saddle": "Nearest to the guest are 3 Ge at 2.26 Å and 3 Si at 2.36 Å."}, "r2SCAN_as_relaxed_by_sites_in_the_supercell_eV": {"64": 0.9, "216": 0.8, "64, for the larger cell's form and saddle": 0.9}, "structures": {"about": "The cells are the host's r²SCAN ones. The atoms are those within 4.5 Å of the guest, in Å from it, as r²SCAN relaxed them. The saddle needn't lie beside the lowest form.", "space_group": "F-43m (216)", "conventional_cell_ang": [[5.545, 0.0, 0.0], [0.0, 5.545, 0.0], [0.0, 0.0, 5.545]], "supercell_ang": [[0.0, 0.0, 16.635], [16.635, 0.0, 0.0], [0.0, 16.635, 0.0]], "lowest_form": ["H 0.00 0.00 0.00", "Si -0.93 -0.93 0.93", "Si -1.21 1.58 -1.58", "Si 1.58 -1.21 -1.58", "Si 1.58 1.58 1.21", "Ge -2.66 0.23 -0.23", "Ge 0.23 -2.66 -0.23", "Ge 0.23 0.23 2.66", "Ge 0.18 0.18 -2.95", "Ge 0.18 2.95 -0.18", "Ge 2.95 0.18 -0.18", "Ge -2.45 -2.45 2.45", "Si -4.00 -1.20 -1.59", "Si -4.00 1.59 1.20", "Si -1.20 -4.00 -1.59", "Si 1.59 -4.00 1.20", "Si -1.20 1.59 4.00", "Si 1.59 -1.20 4.00"], "highest_saddle": ["H 0.00 0.00 0.00", "Ge -0.89 1.87 0.89", "Ge 1.88 -0.89 0.89", "Ge -0.89 -0.89 -1.88", "Si -2.25 0.50 -0.50", "Si 0.50 0.50 2.25", "Si 0.50 -2.25 -0.50", "Ge 1.87 1.87 -1.87", "Si 0.49 3.26 -0.49", "Si 0.49 0.49 -3.26", "Si 3.27 0.49 -0.49", "Ge -3.65 -0.88 0.88", "Ge -0.88 -0.88 3.65", "Ge -0.88 -3.65 0.88", "Si -2.27 -2.27 2.27"]}, "warnings_in_any_run_including_those_set_aside": {"cutoff_below_recommended": "The cutoff of 420 eV is below the recommended 500 eV.", "neb_end_point": "The first end point has a residual force of 0.0693 eV/Å, so the barrier from this end point is underestimated.", "lost_moment": "An atom or the cell lost its initial magnetic moment."}, "run_times": ["a first look at one charge, with several r²SCAN relaxations side by side, in our DFT code (65 atoms): 473 s on 16 vCPUs (AMD EPYC).", "a stretch of the search, which is many r²SCAN relaxations and elastic bands, in our DFT code, 4 runs (65 to 217 atoms): 628 to 6,300 s each on 16 vCPUs (AMD EPYC).", "r²SCAN single point, in our DFT code, 2 runs (65 atoms): 60 to 61 s each on 16 vCPUs (AMD EPYC).", "r²SCAN single point, at the higher cutoff and on the finer mesh, in our DFT code, 3 runs (217 atoms): 317 to 638 s each on 16 vCPUs (AMD EPYC).", "relaxations in r²SCAN and then in HSE06, in our DFT code (65 atoms): 146 s on 16 vCPUs (AMD EPYC).", "elastic bands in r²SCAN and then in HSE06, with their ends' relaxations, in our DFT code, 2 runs (65 atoms): 777 to 1,168 s each on 16 vCPUs (AMD EPYC).", "HSE06 single point, in our DFT code (65 atoms): 154 s on 16 vCPUs (AMD EPYC).", "r²SCAN single points that test a closed shell against spin-polarised states, in our DFT code (217 atoms): 800 s on 16 vCPUs (AMD EPYC).", "r²SCAN and HSE06 single points that test a closed shell against spin-polarised states, in our DFT code, 2 runs (65 atoms): 834 to 999 s each on 16 vCPUs (AMD EPYC)."]}